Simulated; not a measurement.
{"formula": "SrNi(SO4)2", "space_group": "R-3", "property": "band gap and magnetic moments under pressure", "method": {"name": "r²SCAN+U (U = 2.4 eV on Ni), from cells of slightly less and more volume with the shape and atoms relaxed, at 0 K", "program": "dft", "known_error": "In our tests of r²SCAN on nine mostly stiff crystals without moments, the gap's dE/d ln V was on average 1.0 eV from the measured one and its dE/dP 7 meV per GPa, though a soft crystal's error per GPa can be many times that, and those tests say nothing of a magnet's slopes."}, "notes": ["The remaining notes are on the crystal's structure and ground state.", "In our tests on oxides of divalent Mn or Ni, the gap in r²SCAN with a U was mostly too narrow, by up to 1.8 eV.", "r²SCAN+U can choose the wrong magnetic order, or give one to a crystal that really has none."], "caution": "The crystal's structure or ground state is in some doubt; see the notes after the results.", "values": {"gap_slope_with_pressure_meV_per_GPa": 16.0, "gap_slope_with_log_volume_eV": -1.07, "least_direct_gap_slope_with_log_volume_eV": -1.7, "log_moment_slope_with_log_volume": -0.01, "hydrostatic_bulk_modulus_GPa": 66.8}, "structure": {"cell": {"a": 4.764, "c": 21.249}, "sites": [["Sr", "3a", 0, 0, 0], ["Ni", "3b", 0, 0, 0.5], ["S", "6c", 0, 0, 0.2459], ["O", "6c", 0, 0, 0.3158], ["O", "18f", 0.0083, 0.3002, 0.225]], "relaxed_in": "r²SCAN+U (U = 2.4 eV on Ni)", "starting_structure": "a calculated one from the Alexandria database"}, "ground_state": {"method": "r²SCAN+U", "program": "dft", "energy_above_hull_meV_per_atom": 23, "band_gap_eV": 4.51, "magnetic_order": "ferromagnetic", "kind_of_order_is_decided_in_this_method": false}, "notes_on_the_results": {"notes": ["With 2% less and more volume (steps of 0.02 in ln V), and the shape and atoms relaxed, in the same magnetic order, the pressure changes by +1.41 and −1.26 GPa, which is a bulk modulus of 66.8 GPa. Each 1% of volume changes a by 0.23% and c by 0.55%.", "The r²SCAN+U gap changes by +21 meV when squeezed and by −22 meV when stretched, so dE/d ln V is −1.07 eV and dE/dP is 16.0 meV per GPa.", "The least direct gap changes by +34 meV when squeezed and by −34 meV when stretched, so its dE/d ln V is −1.70 eV and its dE/dP is 25.5 meV per GPa.", "The integral of the spin density's size, which is 0.17 μB per atom, changes by +0.03% when squeezed and by −0.03% when stretched, so d ln m/d ln V is −0.01. The net moment doesn't change.", "The remaining notes are on the crystal's structure and ground state.", "The magnetic order is undecided, since the lowest states are too close to rank with confidence."]}, "run_times": {"this_property": ["r²SCAN+U relaxation in a fixed cell, 5 runs (12 atoms, 320 k-points, spin-polarised): from 7 s (2 steps) to 26 s (4 steps) on 16 vCPUs (AMD EPYC), summing to 82 s.", "r²SCAN+U single point with band energies, 3 runs (12 atoms, 320 k-points, bands at 51 k-points, spin-polarised): 12 s each on 16 vCPUs (AMD EPYC), summing to 36 s.", "Together these used 31 vCPU-minutes."]}}